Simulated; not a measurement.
{"formula": "Cu4In3AlSe8", "space_group": "P1", "property": "surface energy and band edges", "of": {"face": "(0 0 1)", "terminations": ["Cu, with Se at 0.67 Å beneath it as cut", "Se, with In at 0.70 Å and Se at 1.32 Å beneath it as cut"]}, "method": {"name": "r²SCAN on a slab, with HSE06 for the band edges that are marked so", "program": "dft", "known_error": "In our tests on ten faces, ionisation energies were on average 0.4 eV off in HSE06 and 0.8 in r²SCAN, and up to 1.1 and 1.7 too low (MgO), and seven faces' affinities 0.3 and 0.4 eV off on average, and up to 0.9 and 1.2; the surface energy is untested."}, "notes": ["The cut breaks 8.1 Cu–Se (2.43 Å) and 2.7 In–Se (2.61 Å) bonds per nm², for the two new faces together.", "The slab's two sides differ, so its energy and stress are their means, and any pair of numbers is in the order of the terminations.", "The slab is bare and stoichiometric. A learned potential (PET-OMat) chose its cut and starting positions, from which r²SCAN relaxed it, with its middle held. A reconstruction may have been missed.", "The remaining notes are on the crystal's structure and ground state.", "r²SCAN puts Cu's and Ag's filled d levels too high, so such a compound's gap is typically 0.6 to 1.1 eV too narrow, and can close."], "caution": "Some of these results are doubtful; see the notes after them.", "values": {"mean_surface_energy_J_per_m2": 0.42, "ionisation_energy_eV": [5.09, 5.2], "electron_affinity_eV": [4.77, 4.88], "ionisation_energy_hse06_eV": [5.68, 5.78], "electron_affinity_hse06_eV": [4.6, 4.7], "mean_tensile_surface_stress_averaged_over_directions_N_per_m": 0.2, "outer_atoms_move_out_from_slab_middle_A": [{"Cu": -1.03}, {"Se": -0.03}]}, "structure": {"cell": {"a": 5.749, "b": 7.049, "c": 10.761, "alpha": 90.12, "beta": 74.51, "gamma": 65.94}, "sites": [["Cu", "1a", 0, 0, 0], ["Cu", "1a", 0.1216, 0.1317, 0.6359], ["Cu", "1a", 0.4911, 0.5154, 0.5113], ["Cu", "1a", 0.6203, 0.6337, 0.1257], ["In", "1a", 0.2436, 0.2579, 0.2559], ["In", "1a", 0.3764, 0.3822, 0.8757], ["In", "1a", 0.8658, 0.8826, 0.3855], ["Al", "1a", 0.7485, 0.7571, 0.7556], ["Se", "1a", 0.0646, 0.8212, 0.5824], ["Se", "1a", 0.192, 0.929, 0.1792], ["Se", "1a", 0.3131, 0.0494, 0.815], ["Se", "1a", 0.4141, 0.2142, 0.461], ["Se", "1a", 0.5906, 0.3169, 0.0656], ["Se", "1a", 0.7085, 0.4501, 0.6821], ["Se", "1a", 0.7719, 0.5723, 0.317], ["Se", "1a", 0.912, 0.7076, 0.9435]], "relaxed_in": "r²SCAN", "starting_structure": "a calculated one from the Materials Project", "slab": {"atoms": 32, "thickness_A": 20.6, "surface_cell": {"a": 5.75, "b": 7.05, "gamma": 114.1}}}, "ground_state": {"method": "r²SCAN", "program": "dft", "energy_above_hull_meV_per_atom": 3, "magnetic_order": "none"}, "notes_on_the_results": {"notes": ["Relaxing moves Cu atoms by up to 1.2 Å, so the values are of a face that has rearranged, and may no longer end as it was cut.", "Another cut of this face gives 0.44 J/m², as the mean of its two sides."]}, "run_times": {"this_property": ["The learned potential PET-OMat, first guess at the structure, which DFT may not use (16 atoms): 7 s on 4 vCPUs (AMD EPYC).", "The learned potential PET-OMat, screening and relaxations of candidate slabs, 5 runs (at most 128 atoms): from 89 s (1 face) to 7.9 min (20 faces) on 16 vCPUs (AMD EPYC), summing to 14 min.", "r²SCAN single point, 27 runs: from 21 s (16 atoms, 80 k-points) to 15 min (144 atoms, 20 k-points, cell with vacuum) on 16 vCPUs (AMD EPYC), summing to 98 min.", "r²SCAN single point, 4 runs (16 atoms, cell with vacuum): from 28 s (9 k-points) to 49 s (20 k-points) on 4 vCPUs (AMD EPYC), summing to 2.6 min.", "r²SCAN relaxation in a fixed cell, 6 runs (cell with vacuum): from 17 s (16 atoms, 16 k-points, 5 steps) to 5.5 min (144 atoms, 4 k-points, 7 steps) on 16 vCPUs (AMD EPYC), summing to 11 min.", "r²SCAN single point with band energies, 4 runs: from 16 s (16 atoms, 60 k-points, bands at 1 k-point) to 11 min (144 atoms, 5 k-points, bands at 14 k-points, cell with vacuum) on 16 vCPUs (AMD EPYC), summing to 14 min.", "r²SCAN single point with band energies (16 atoms, 48 k-points, bands at 1 k-point): 43 s on 4 vCPUs (AMD EPYC).", "HSE06 single point (16 atoms, 48 k-points): 54 s on 32 vCPUs (AMD EPYC).", "HSE06 single point, 2 runs (16 atoms, 9 k-points, cell with vacuum): 35 to 38 s each on 16 vCPUs (AMD EPYC).", "Together these used 37 vCPU-hours.", "These runs were for 8 cuts of its faces together."]}}